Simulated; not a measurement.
{"formula": "Na2CoP2O7", "space_group": "P4_2/mnm", "property": "altermagnetism and spin splitting", "method": {"name": "r²SCAN+U (U = 2.3 eV on Co)", "program": "dft", "known_error": "Its classing of a given order agreed with a second analysis for all 137 antiferromagnets in our tests, so it is as sure as the calculated order and structure."}, "notes": ["The remaining notes are on the crystal's structure and ground state.", "A real form can lie above another if it is made at high pressure or temperature. DFT can also misrank two forms, as r²SCAN puts rutile above anatase, and hcp Co above bcc.", "In our tests on oxides, the gap in r²SCAN with a U missed measured ones by 0.5 eV on average, and was about as often too wide as too narrow.", "r²SCAN+U can choose the wrong magnetic order, or give one to a crystal that really has none."], "caution": "Some of these results are doubtful; see the notes after them.", "structure": {"cell": {"a": 7.751, "c": 10.257}, "sites": [["Na", "4f", 0.1451, 0.1451, 0], ["Na", "4g", 0.3064, 0.6936, 0], ["Co", "4d", 0, 0.5, 0.25], ["P", "8j", 0.3616, 0.3616, 0.2083], ["O", "4e", 0, 0, 0.3478], ["O", "8j", 0.3627, 0.3627, 0.3548], ["O", "16k", 0.0803, 0.6935, 0.3561]], "relaxed_in": "r²SCAN+U (U = 2.3 eV on Co)", "starting_structure": "a calculated one from the Materials Project"}, "values": {"is_altermagnet": false, "largest_spin_moment_within_a_sphere_μB": 2.52, "best_other_order_less_best_altermagnet_meV_per_magnetic_atom": -0.3}, "ground_state": {"method": "r²SCAN+U", "program": "dft", "energy_above_hull_meV_per_atom": 11, "magnetic_order": "antiferromagnetic"}, "notes_on_the_results": {"notes": ["In the calculated order, spins are opposed in all of the Co–Co pairs at 5.13 Å and in all at 5.48 Å. The real crystal's pattern can be another.", "It isn't an altermagnet, since an inversion takes one spin's atoms to the other's, which makes the two spins' bands the same at every k-point. Of the orders that were searched, the best altermagnet lies within 0.5 meV per Co of it, which is too close to rank. That compares the best order of each sort on the structure and k-points of the search's rougher runs, and so leaves out what each gains by relaxing.", "The remaining notes are on the crystal's structure and ground state.", "The crystal lies 11 meV per atom above another structure of this formula, one built by analogy with a form of Na₂ZnP₂O₇, in space group P2_1/c."]}}